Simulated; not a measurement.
{"material": "amorphous SiO₂/largely crystalline HfO₂ with an oxide layer of 75% Gd and 25% Ba", "family": "dipole layers between amorphous silica and largely crystalline hafnia", "design": {"dopant": "Ba", "codopant": "Gd", "share": 75}, "added_cations_1e14_per_cm2": {"Ba": 1.81, "Gd": 5.44}, "method": "Learned potentials made this structure. NEP89 quenched the two films, and PET-MAD relaxed them, and then, with every mass set to 25 u, melted the middle of the stack at 5000 K, held it at 3200 K for 4.5 ps, cooled it to 1400 K in 9 ps and then to 100 K, and relaxed it. r²SCAN in VASP at 420 eV (PAW, Γ point, dipole correction) then relaxed it for up to 12 steps, towards 0.12 eV/Å. Atoms tagged 0 stayed where the potentials put them, and those tagged 2 moved as one body. A threshold shift is the vacuum step of a blank, which is the same stack with a layer of HfO₂, less this stack's. The learned potential is poor for open 4f shells, so it melted Y in place of Gd, and only the DFT relaxation tells the two apart. There Gd is trivalent, with its 4f electrons held in the core, so their levels are left out of the gap. Our DFT code has no PAW file of Eu, Gd or Yb with 4f in the core, so VASP calculated these cells. The undoped ones are our DFT code's.", "check_against_measurements": "This method missed its check: for six elements, differences between mean shifts were 0.32 V off, where 0.25 was allowed and predicting no change gives 0.44. That supports a large change's direction, and not its size. The other quantities are unchecked. No measured shift was compared for Ba. Measured with Gd alone, in other stacks: about −0.35 V from a cap of unknown dose, though +0.11 V without the gate's silicon overlayer (Caraveo-Frescas et al., Applied Physics Letters, 2012).", "limits": "There is no silicon channel, gate metal or fixed charge, and the layer was put at the interface by hand. The potentials have no explicit long-range electrostatics. PET-MAD's energies favour large dipoles more than r²SCAN's do, so it probably exaggerates differences between layers. The slab's free faces can set its gap. The melt's height is fixed by an assumed volume for each oxide, which the added thickness mostly repeats.", "note": "This is one small glass. Its step scatters from glass to glass by 0.6 to 1.2 V, depending on the layer, so only the mean of many is a prediction. A state's shares are of its weight inside VASP's PAW spheres, and another division would give other shares.", "zero_of_the_shifts": "The blank only adds HfO₂ to HfO₂, which should shift nothing, yet its vacuum step lies 0.26 ± 0.05 V from that of the stack with no layer, for an unknown cause. So the zero of these shifts is unsure by about that much, and those from the blank were mostly more negative than the measured ones.", "threshold_shift_of_all_cells_V": {"mean": -0.857, "standard_error": 0.074, "cells": 128, "mean_from_the_stack_with_no_layer": -0.592}, "r2SCAN": {"vacuum_step_hafnia_less_silica_eV": -1.454, "slab_gap_eV": 3.596, "highest_filled_state_shares": {"O": 0.93, "Si": 0.0, "Hf": 0.0, "Gd": 0.07, "Ba": 0.0}, "lowest_empty_state_shares": {"O": 0.14, "Si": 0.0, "Hf": 0.86, "Gd": 0.0, "Ba": 0.0}, "threshold_shift_V": -0.172, "largest_force_left_eV_per_angstrom": 0.255, "dopants": {"Ba": {"effective_coordination_number": 6.97, "oxygen_bond_angstrom": 2.796, "share_of_its_oxygens_on_Si": 0.47, "share_of_its_oxygens_on_Hf": 0.53}, "Gd": {"effective_coordination_number": 4.82, "oxygen_bond_angstrom": 2.248, "share_of_its_oxygens_on_Si": 0.56, "share_of_its_oxygens_on_Hf": 0.52}}, "Si_O_Si_bridges": 40, "oxygens_on_one_Si": 16, "O_O_bonds": 0}, "structure_from_the_learned_potentials": {"cell_angstrom": [10.5, 10.5, 30.0], "elements": "O Si O O O O O O O O O O O Si Si Si O O Si Si O O O O Si Si O Si Si O Si O Si O O O O Si O Si Si O O O Si O O O O O Si O O O O O O O Si O Si O Si O O Si Si Si Si O O O O Hf O O O Hf O O O Hf O O Hf O O Hf Hf O O Hf O O O O Hf O O O O Hf Hf O Hf O Hf Hf O Hf O O O Hf O O Hf O O Hf O O O Hf Hf O Hf O O O O Hf Hf O O Hf O O O O O Hf O O Gd Gd O O O Gd Ba O O O Gd O O O Gd O Ba O Gd", "tags": "1001100011101111001100100000111001101100011111010110100111100001110011001211212221112211222111111221212222212112122211212211211122122112211122211111111111111111111", "positions_angstrom": [[7.201, 9.626, 11.585], [8.002, 7.991, 6.367], [7.133, 3.147, 7.738], [7.932, 6.52, 9.715], [0.012, 3.6, 10.361], [8.863, 3.274, 5.83], [6.727, 7.056, 5.981], [1.797, 2.548, 8.817], [1.011, 6.079, 10.747], [0.827, 1.045, 15.493], [1.459, 4.143, 12.516], [3.029, 1.208, 6.903], [8.199, 7.662, 12.917], [5.777, 10.088, 12.203], [8.586, 4.211, 13.225], [10.225, 8.919, 18.524], [7.755, 9.486, 5.706], [6.931, 1.698, 5.481], [4.789, 4.954, 11.807], [2.387, 1.211, 14.874], [6.109, 5.636, 8.113], [7.339, 0.576, 7.842], [0.46, 0.934, 10.43], [2.779, 5.827, 8.719], [5.842, 5.8, 6.526], [6.678, 1.872, 8.609], [9.803, 2.257, 8.286], [6.895, 0.259, 6.283], [4.29, 8.817, 9.781], [1.539, 5.677, 15.778], [0.42, 4.698, 11.452], [10.271, 7.116, 8.498], [10.006, 3.238, 6.968], [3.413, 0.116, 15.555], [4.974, 3.374, 11.439], [5.298, 10.439, 6.285], [6.01, 5.615, 10.962], [6.341, 2.515, 11.612], [10.113, 4.796, 7.413], [2.876, 5.554, 7.119], [8.895, 7.682, 9.157], [6.984, 2.089, 10.174], [7.412, 3.373, 12.478], [4.612, 9.762, 11.068], [8.609, 8.915, 11.959], [9.36, 3.221, 14.241], [8.03, 8.326, 7.952], [3.486, 5.689, 11.205], [1.516, 6.285, 6.534], [5.366, 9.436, 13.594], [8.151, 7.027, 14.412], [4.183, 9.732, 8.451], [5.928, 1.195, 12.445], [0.881, 2.665, 6.318], [4.234, 6.1, 6.396], [9.274, 8.562, 10.479], [3.954, 7.101, 15.999], [2.85, 8.055, 10.17], [2.49, 6.422, 10.184], [3.01, 3.944, 6.926], [10.464, 6.344, 7.075], [6.355, 4.455, 5.711], [4.367, 0.51, 7.489], [9.526, 5.039, 12.22], [9.715, 9.759, 12.777], [6.339, 6.352, 9.563], [2.219, 2.569, 7.237], [7.271, 3.165, 6.125], [0.368, 2.246, 9.55], [5.44, 7.713, 9.546], [9.401, 7.14, 6.068], [5.075, 1.674, 8.391], [0.327, 9.757, 19.84], [9.197, 10.022, 24.091], [2.569, 7.305, 18.782], [0.473, 7.211, 20.91], [5.697, 8.558, 22.697], [5.481, 5.943, 20.396], [2.197, 0.781, 22.511], [2.198, 3.306, 22.699], [7.448, 0.815, 24.466], [3.946, 8.737, 19.271], [10.422, 3.566, 17.068], [3.713, 4.773, 20.287], [7.446, 7.44, 22.987], [3.946, 6.066, 24.458], [3.881, 7.251, 20.91], [2.847, 6.063, 17.213], [2.198, 10.023, 24.092], [3.948, 8.874, 24.518], [9.195, 0.775, 22.508], [5.758, 0.587, 20.363], [7.453, 9.896, 20.635], [8.883, 4.619, 19.037], [8.723, 0.36, 15.588], [7.447, 6.829, 20.743], [7.537, 3.019, 18.763], [3.948, 0.816, 24.462], [2.198, 8.556, 22.7], [4.044, 9.966, 20.842], [5.698, 6.032, 22.506], [2.053, 6.033, 20.368], [3.947, 2.191, 22.991], [9.197, 3.301, 22.702], [5.697, 4.775, 24.087], [7.444, 3.625, 24.517], [3.946, 7.442, 22.989], [0.383, 3.344, 19.084], [7.446, 8.874, 24.514], [2.302, 0.75, 20.278], [8.856, 9.838, 18.421], [0.449, 3.622, 24.517], [6.084, 4.355, 19.34], [5.698, 10.024, 24.091], [9.199, 8.553, 22.699], [0.445, 6.064, 24.467], [9.194, 0.536, 20.309], [0.44, 4.614, 20.719], [9.201, 6.025, 22.506], [9.541, 2.138, 15.868], [2.192, 6.03, 22.508], [3.948, 3.625, 24.517], [2.236, 2.459, 18.98], [9.402, 6.006, 20.426], [0.447, 7.436, 22.992], [1.244, 5.27, 18.51], [4.164, 3.249, 19.04], [7.459, 1.978, 20.713], [0.448, 8.872, 24.519], [7.447, 6.066, 24.458], [5.696, 1.903, 18.682], [2.197, 4.774, 24.09], [7.446, 2.188, 22.992], [9.318, 1.944, 18.849], [0.482, 8.611, 17.157], [0.448, 2.188, 22.991], [5.697, 3.308, 22.697], [2.714, 10.175, 18.709], [4.028, 1.978, 20.78], [0.45, 1.772, 20.797], [5.7, 0.782, 22.51], [9.197, 4.773, 24.091], [0.445, 0.813, 24.463], [1.618, 8.784, 13.79], [1.239, 10.149, 11.968], [2.575, 4.476, 14.18], [5.631, 9.779, 18.692], [7.001, 7.459, 15.433], [5.453, 7.157, 18.84], [7.306, 8.392, 19.048], [5.894, 5.209, 15.782], [3.951, 4.444, 17.424], [7.648, 2.823, 16.784], [9.454, 7.391, 18.812], [10.393, 9.387, 15.093], [7.914, 5.378, 14.168], [2.246, 0.936, 13.273], [9.581, 7.194, 15.176], [10.198, 5.831, 16.874], [4.621, 5.103, 13.41], [6.175, 0.43, 16.021], [2.968, 2.692, 15.158], [3.566, 8.722, 14.583]]}, "structure_after_r2SCAN": {"cell_angstrom": [10.5, 10.5, 30.0], "elements": "O Si O O O O O O O O O O O Si Si Si O O Si Si O O O O Si Si O Si Si O Si O Si O O O O Si O Si Si O O O Si O O O O O Si O O O O O O O Si O Si O Si O O Si Si Si Si O O O O Hf O O O Hf O O O Hf O O Hf O O Hf Hf O O Hf O O O O Hf O O O O Hf Hf O Hf O Hf Hf O Hf O O O Hf O O Hf O O Hf O O O Hf Hf O Hf O O O O Hf Hf O O Hf O O O O O Hf O O Gd Gd O O O Gd Ba O O O Gd O O O Gd O Ba O Gd", "tags": "1001100011101111001100100000111001101100011111010110100111100001110011001211212221112211222111111221212222212112122211212211211122122112211122211111111111111111111", "positions_angstrom": [[7.197, 9.642, 11.434], [8.002, 7.991, 6.367], [7.133, 3.147, 7.738], [7.934, 6.528, 9.721], [-0.007, 3.594, 10.336], [8.863, 3.274, 5.83], [6.727, 7.056, 5.981], [1.797, 2.548, 8.817], [1.027, 6.059, 10.747], [0.864, 0.949, 15.134], [1.456, 4.066, 12.462], [3.029, 1.208, 6.903], [8.071, 7.776, 12.951], [5.792, 10.059, 12.126], [8.548, 4.231, 13.134], [10.477, 8.67, 18.155], [7.755, 9.486, 5.706], [6.931, 1.698, 5.481], [4.819, 4.93, 11.78], [2.446, 0.867, 14.558], [6.109, 5.636, 8.113], [7.339, 0.576, 7.842], [0.409, 0.893, 10.346], [2.779, 5.827, 8.719], [5.842, 5.8, 6.526], [6.678, 1.872, 8.609], [9.803, 2.257, 8.286], [6.895, 0.259, 6.283], [4.29, 8.8, 9.76], [1.606, 5.461, 15.401], [0.414, 4.678, 11.435], [10.271, 7.116, 8.498], [10.006, 3.238, 6.968], [3.258, -0.369, 15.268], [4.917, 3.331, 11.431], [5.298, 10.439, 6.285], [6.041, 5.532, 10.915], [6.302, 2.487, 11.599], [10.113, 4.796, 7.413], [2.876, 5.554, 7.119], [8.895, 7.682, 9.157], [6.96, 2.06, 10.177], [7.357, 3.382, 12.435], [4.599, 9.754, 11.033], [8.58, 8.946, 11.917], [9.365, 3.234, 14.096], [8.03, 8.326, 7.952], [3.527, 5.718, 11.21], [1.516, 6.285, 6.534], [5.455, 9.314, 13.489], [8.226, 7.009, 14.375], [4.183, 9.732, 8.451], [5.925, 1.16, 12.454], [0.881, 2.665, 6.318], [4.234, 6.1, 6.396], [9.307, 8.534, 10.479], [4.047, 6.955, 15.771], [2.836, 8.054, 10.158], [2.497, 6.404, 10.187], [3.01, 3.944, 6.926], [10.464, 6.344, 7.075], [6.355, 4.455, 5.711], [4.367, 0.51, 7.489], [9.502, 5.069, 12.15], [9.719, 9.79, 12.659], [6.35, 6.333, 9.555], [2.219, 2.569, 7.237], [7.271, 3.165, 6.125], [0.361, 2.24, 9.537], [5.429, 7.681, 9.577], [9.401, 7.14, 6.068], [5.075, 1.674, 8.391], [0.517, 9.555, 19.488], [9.299, 9.829, 23.579], [2.612, 7.127, 18.417], [0.571, 7.011, 20.433], [5.798, 8.365, 22.185], [5.598, 5.798, 19.892], [2.299, 0.588, 21.999], [2.3, 3.114, 22.187], [7.549, 0.622, 23.954], [4.036, 8.546, 18.757], [10.583, 3.292, 16.7], [3.822, 4.602, 19.827], [7.548, 7.247, 22.475], [4.047, 5.873, 23.946], [4.027, 7.074, 20.423], [2.843, 5.9, 16.85], [2.299, 9.83, 23.58], [4.05, 8.681, 24.006], [9.297, 0.583, 21.996], [5.854, 0.366, 19.853], [7.542, 9.71, 19.977], [8.965, 4.422, 18.58], [8.686, 0.217, 15.33], [7.543, 6.652, 20.181], [7.599, 2.845, 18.373], [4.049, 0.623, 23.95], [2.299, 8.364, 22.188], [4.152, 9.761, 20.325], [5.8, 5.84, 21.994], [2.137, 5.815, 19.93], [4.049, 1.998, 22.48], [9.299, 3.108, 22.19], [5.799, 4.582, 23.576], [7.546, 3.433, 24.005], [4.047, 7.249, 22.477], [0.464, 3.118, 18.7], [7.548, 8.681, 24.002], [2.381, 0.53, 19.796], [9.148, 9.63, 17.972], [0.55, 3.43, 24.005], [6.14, 4.213, 18.786], [5.8, 9.832, 23.579], [9.3, 8.36, 22.187], [0.546, 5.871, 23.955], [9.289, 0.295, 19.798], [0.512, 4.419, 20.293], [9.302, 5.832, 21.994], [9.538, 1.947, 15.578], [2.293, 5.837, 21.996], [4.049, 3.432, 24.005], [2.316, 2.266, 18.557], [9.486, 5.834, 19.936], [0.548, 7.243, 22.48], [1.292, 5.073, 18.114], [4.216, 3.063, 18.611], [7.534, 1.788, 20.256], [0.549, 8.68, 24.007], [7.548, 5.874, 23.946], [5.768, 1.736, 18.225], [2.298, 4.581, 23.578], [7.548, 1.996, 22.48], [9.365, 1.737, 18.38], [0.773, 8.406, 16.806], [0.549, 1.995, 22.479], [5.799, 3.115, 22.185], [2.808, 9.993, 18.226], [4.126, 1.78, 20.3], [0.527, 1.584, 20.306], [5.801, 0.589, 21.998], [9.299, 4.58, 23.579], [0.547, 0.62, 23.951], [1.566, 8.507, 13.431], [1.233, 9.858, 11.637], [2.757, 4.095, 14.064], [5.684, 9.604, 18.134], [7.361, 7.421, 15.704], [5.502, 6.935, 18.291], [7.407, 8.192, 18.161], [6.03, 5.186, 15.879], [3.89, 4.223, 16.97], [7.696, 2.764, 16.407], [9.631, 7.17, 18.337], [10.487, 9.251, 14.848], [7.858, 5.401, 14.077], [2.32, 0.632, 12.955], [9.764, 7.038, 14.849], [10.211, 5.504, 16.465], [4.711, 5.08, 13.382], [5.96, 0.524, 15.582], [3.319, 2.207, 14.867], [3.562, 8.336, 14.16]]}, "run_times": ["melt and quench of 2 cells with the learned potential PET-MAD, 64 runs (163 atoms): 2,073 to 5,103 s each on 4 vCPUs (AMD EPYC, Intel Xeon).", "r²SCAN relaxation in VASP, 128 runs (163 atoms): 1,079 to 4,768 s each on 16 vCPUs (AMD EPYC, Intel Xeon).", "HSE06 single point in VASP, 4 runs (163 atoms): 1,829 to 2,457 s each on 16 vCPUs (AMD EPYC, Intel Xeon)."]}